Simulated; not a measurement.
{"formula": "BaMg4Ge2", "space_group": "P4_2/mnm", "property": "plasma frequency and Fermi velocity", "method": {"name": "r²SCAN", "program": "The DFT code and BoltzTraP2 26.3.1", "known_error": "In our tests on 28 metals, its plasma frequencies missed the measured ones by 13% in the median and were mostly too high, most of all in the magnets Fe and FeSn, at 1.7 and 2.6 times the measured."}, "notes": ["BoltzTraP2 interpolated the bands from 440 irreducible k-points. The sums over the Fermi surface are at 300 K, without spin–orbit coupling. The plasma frequency is Drude's, unscreened. All electrons are taken to have one mean free path λ, which isn't calculated. Correlations that make electrons heavier are left out."], "structure": {"cell": {"a": 8.763, "c": 4.414}, "sites": [["Ba", "2a", 0, 0, 0], ["Mg", "8i", 0.164, 0.5864, 0], ["Ge", "4f", 0.2826, 0.2826, 0]], "relaxed_in": "r²SCAN", "starting_structure": "a calculated one from the Alexandria database"}, "values": {"plasma_frequency_eV": 2.94, "rms_fermi_velocity_1e5_m_per_s": 4.63, "resistivity_times_mean_free_path_1e-16_ohm_m2": 28.8, "lowest_plasma_frequency_eV": 2.57, "highest_plasma_frequency_eV": 3.1, "resistivity_times_mean_free_path_along_best_axis_1e-16_ohm_m2": 27.5, "resistivity_times_mean_free_path_along_worst_axis_1e-16_ohm_m2": 31.7}, "ground_state": {"method": "r²SCAN", "program": "dft", "energy_above_hull_meV_per_atom": 51, "magnetic_order": "none"}, "notes_on_the_results": {"notes": ["The plasma frequency is 3.10 eV in the ab plane and 2.57 along c, with a root mean square of 2.94. On their own k-mesh, these sums have 0.37 states per eV and atom at the Fermi level.", "The resistivity times λ is 27.5 × 10⁻¹⁶ Ω m² in the ab plane and 31.7 along c, with a harmonic mean of 28.8."]}, "run_times": {"this_property": ["r²SCAN single point with band energies, 7 runs (14 atoms, 160 k-points): from 9 s (bands at 36 k-points) to 28 s (bands at 440 k-points) on 16 vCPUs (AMD EPYC), summing to 2.1 min.", "BoltzTraP2, band interpolation and Boltzmann transport, 4 runs (14 atoms, 6 bands): from 4 s (80 irreducible k-points) to 7 s (440 irreducible k-points) on 4 vCPUs (AMD EPYC), summing to 21 s.", "Together these used 35 vCPU-minutes."]}}